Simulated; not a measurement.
{"material": "amorphous C₆₈Si₁₄N₁₃H₅ at 2.509 g/cm³", "family": "covalent amorphous films", "design": {"base": "C", "second": "H", "second_percent": 5, "third": "Si", "third_percent": 14, "fourth": "N", "fourth_percent": 13, "packing": 80}, "nominal_atomic_percent": {"C": 68.0, "H": 5.0, "N": 13.0, "Si": 14.0}, "method": "One cell of this glass, which learned potentials quenched from the melt and DFT then relaxed. One cell's values scatter about the glass's. Springs hindered gas molecules from forming while it was hot, and where there is Si they also hinder any O from bonding to C or H. The density is an input. So fast a quench leaves far more dangling bonds than a real film has, and the composition may really crystallise or unmix. VASP then calculated the cells in r²SCAN+rVV10 at one k-point, without spin. A cell counts as relaxed if no force is over 0.15 eV/Å. A learned potential proposes how the ions follow a strain or a field, and directions in which it slides are pinned. That can leave one cell's modulus a fifth too high. The moduli are Voigt's averages, an upper bound. Neighbours are counted within 0.4 Å of the sum of their covalent radii but not across four-membered rings, and their means are over the atoms other than hydrogen. The mean bond length averages each kind of bond's median, and leaves out bonds to hydrogen. The formation energy is from the elements' crystals and molecules, whose runs had their own cutoff and k-meshes, with no correction. The electrons' responses are plain r²SCAN's. The spectrum is of independent electrons on a finer mesh, with the empty bands raised by HSE06's shift. The index is at 633 nm, from ε∞ in a finite field, with that spectrum's dispersion. A defect's absorption can pull a cell's index below √ε∞.", "check_against_measurements": {"summary": "Against measurements on deposited films, at their measured densities, this method's mean error, and its root-mean-square error in a change, were: Young's modulus 15% high and 31% (9 cases, and 4 with no value); index 31% high and 76% (10 cases, and 7 with no value); dielectric constant κ 4% low and 23% (13 cases, and 1 with no value). Over amorphous materials of all sorts, they were 1% high and 2% for 50 bond lengths, and 1% high and 13% for 53 coordination numbers. The index did no better than predicting no change. No formation energy or thermal conductivity was compared.", "properties": {"Young's modulus": {"bar": "missed, with an error in a change of 31%, against a bar of 22% and 143% for predicting no change", "least_change_taken_as_resolved": "37%"}, "dielectric constant κ": {"bar": "missed, with an error in a change of 23%, against a bar of 15% and 40% for predicting no change", "least_change_taken_as_resolved": "27%"}, "mean bond length": {"bar": "missed, with an error in a change of 2.7% among films, against a bar of 2% and 22% for predicting no change", "least_change_taken_as_resolved": "4%"}, "mean coordination number": {"bar": "missed, with an error in a change of 13% (15% among films), against a bar of 10% and 69% for predicting no change", "least_change_taken_as_resolved": "17%"}}, "failed": {"refractive index": "an error in a change of 76%, against a bar of 3.5% and 18% for predicting no change"}}, "atoms_in_the_cell": {"C": 68, "H": 5, "N": 13, "Si": 14}, "density_g_per_cm3": 2.509, "youngs_modulus_gpa": 263.729, "mean_coordination": 3.274, "mean_bond_length_angstrom": 1.558, "formation_energy_ev_per_atom": 0.171, "pressure_gpa": 0.118, "bulk_modulus_gpa": 160.438, "shear_modulus_gpa": 107.554, "failures": [], "structure_from_the_learned_potential": {"cubic_cell_side_angstrom": 9.742, "positions_angstrom": {"C": [[4.513, 9.035, 7.026], [5.741, 2.953, 0.847], [1.316, 4.898, 9.601], [6.719, 4.594, 3.432], [9.641, 6.181, 5.013], [2.933, 0.673, 5.951], [9.579, 1.771, 4.667], [5.175, 0.47, 7.357], [0.999, 9.496, 4.844], [1.486, 3.096, 5.801], [7.315, 5.574, 4.297], [7.144, 1.996, 4.723], [2.329, 1.634, 3.583], [6.97, 2.82, 1.693], [6.443, 0.148, 7.877], [8.472, 2.642, 4.776], [9.574, 7.497, 5.414], [0.054, 5.646, 0.211], [8.28, 8.136, 5.35], [4.491, 6.018, 5.847], [5.406, 3.932, 3.923], [9.466, 0.444, 4.951], [7.298, 2.305, 8.68], [6.606, 4.491, 7.406], [5.876, 2.548, 9.263], [2.032, 0.823, 4.882], [3.628, 3.391, 8.843], [3.489, 3.806, 0.442], [4.206, 3.499, 2.822], [7.714, 6.479, 8.392], [0.35, 3.799, 6.158], [8.786, 4.389, 8.16], [3.177, 9.095, 6.515], [8.55, 5.223, 4.873], [1.06, 5.813, 4.253], [7.131, 0.608, 5.012], [7.589, 7.956, 8.779], [0.273, 4.223, 7.511], [8.252, 9.538, 5.189], [3.75, 2.116, 3.343], [2.549, 2.944, 6.69], [5.856, 2.481, 4.302], [8.713, 5.616, 8.906], [4.528, 1.712, 7.38], [6.717, 5.886, 7.455], [7.584, 3.648, 7.906], [1.132, 8.222, 5.488], [3.078, 4.368, 3.072], [4.52, 4.921, 4.888], [2.586, 3.64, 7.914], [2.289, 4.539, 0.822], [4.731, 2.6, 8.454], [3.24, 4.918, 4.303], [2.463, 7.901, 5.969], [5.694, 6.694, 6.574], [3.41, 1.822, 6.58], [7.476, 4.054, 2.404], [5.288, 7.866, 7.519], [8.942, 3.919, 5.215], [4.513, 3.431, 1.35], [6.496, 8.543, 8.041], [2.081, 4.775, 2.205], [1.445, 4.369, 8.305], [3.082, 6.627, 5.759], [1.3, 2.163, 4.701], [0.866, 5.395, 2.815], [2.349, 5.842, 4.803], [4.936, 1.505, 3.809]], "H": [[3.638, 6.445, 2.63], [5.694, 4.091, 6.984], [6.775, 2.085, 2.474], [4.051, 5.793, 8.732], [6.166, 0.185, 5.248]], "N": [[9.076, 0.565, 0.579], [4.006, 9.033, 2.182], [9.722, 2.895, 1.099], [1.364, 8.19, 1.85], [6.734, 9.49, 1.759], [7.541, 0.922, 8.141], [3.015, 8.129, 9.371], [8.415, 7.591, 1.712], [1.58, 1.0, 2.518], [5.433, 7.094, 0.838], [0.501, 9.186, 7.943], [5.655, 7.959, 3.733], [2.179, 0.665, 0.052]], "Si": [[4.654, 7.424, 2.398], [6.697, 7.182, 4.912], [8.437, 9.32, 2.044], [4.406, 7.152, 9.104], [2.062, 9.269, 8.413], [6.933, 7.91, 0.828], [8.82, 9.473, 8.684], [0.725, 9.313, 2.996], [2.723, 9.052, 1.084], [0.956, 1.456, 0.976], [8.256, 2.164, 0.557], [9.256, 4.393, 1.878], [0.255, 6.885, 1.572], [5.437, 9.588, 3.018]]}}, "structure_relaxed_by_dft": {"cubic_cell_side_angstrom": 9.742, "positions_angstrom": {"C": [[4.545, 9.029, 6.942], [5.737, 2.913, 0.854], [1.332, 4.89, 9.603], [6.708, 4.589, 3.425], [9.639, 6.123, 5.07], [2.945, 0.673, 5.92], [9.567, 1.772, 4.742], [5.205, 0.477, 7.3], [0.99, 9.497, 4.843], [1.495, 3.103, 5.816], [7.327, 5.579, 4.268], [7.146, 1.987, 4.73], [2.312, 1.647, 3.594], [6.96, 2.805, 1.698], [6.447, 0.146, 7.859], [8.438, 2.63, 4.869], [9.617, 7.472, 5.442], [0.07, 5.65, 0.189], [8.311, 8.105, 5.346], [4.498, 5.992, 5.833], [5.395, 3.92, 3.94], [9.464, 0.444, 4.974], [7.309, 2.292, 8.673], [6.555, 4.517, 7.482], [5.889, 2.526, 9.263], [2.016, 0.842, 4.871], [3.657, 3.402, 8.836], [3.502, 3.803, 0.445], [4.202, 3.507, 2.837], [7.707, 6.502, 8.37], [0.336, 3.776, 6.206], [8.763, 4.386, 8.182], [3.283, 9.087, 6.323], [8.499, 5.199, 4.947], [1.013, 5.774, 4.261], [7.127, 0.561, 4.961], [7.586, 7.959, 8.774], [0.275, 4.143, 7.562], [8.251, 9.511, 5.157], [3.747, 2.136, 3.38], [2.573, 2.951, 6.682], [5.87, 2.479, 4.305], [8.722, 5.637, 8.849], [4.556, 1.714, 7.353], [6.695, 5.908, 7.458], [7.557, 3.665, 7.929], [1.159, 8.21, 5.482], [3.063, 4.376, 3.075], [4.507, 4.882, 4.907], [2.621, 3.651, 7.903], [2.297, 4.529, 0.823], [4.75, 2.594, 8.444], [3.2, 4.867, 4.341], [2.503, 7.91, 5.895], [5.7, 6.695, 6.55], [3.421, 1.815, 6.568], [7.436, 4.088, 2.363], [5.288, 7.868, 7.475], [8.904, 3.903, 5.292], [4.513, 3.408, 1.361], [6.489, 8.545, 8.031], [2.077, 4.766, 2.21], [1.456, 4.332, 8.316], [3.085, 6.606, 5.739], [1.286, 2.181, 4.718], [0.843, 5.393, 2.811], [2.324, 5.812, 4.829], [4.943, 1.503, 3.805]], "H": [[3.664, 6.384, 2.642], [5.622, 4.122, 7.096], [6.809, 2.067, 2.483], [3.971, 5.82, 8.742], [6.174, 0.144, 5.245]], "N": [[9.094, 0.568, 0.584], [4.015, 9.03, 2.197], [9.7, 2.917, 1.109], [1.376, 8.208, 1.823], [6.748, 9.482, 1.763], [7.556, 0.918, 8.132], [3.052, 8.239, 9.346], [8.435, 7.589, 1.69], [1.578, 1.012, 2.519], [5.413, 7.119, 0.813], [0.509, 9.246, 7.905], [5.661, 7.96, 3.722], [2.169, 0.742, 0.074]], "Si": [[4.651, 7.404, 2.399], [6.713, 7.184, 4.905], [8.438, 9.312, 2.055], [4.393, 7.18, 9.073], [2.024, 9.349, 8.487], [6.933, 7.899, 0.823], [8.816, 9.481, 8.666], [0.741, 9.31, 2.992], [2.741, 9.118, 1.104], [0.928, 1.503, 0.996], [8.244, 2.16, 0.555], [9.227, 4.444, 1.83], [0.279, 6.889, 1.545], [5.46, 9.588, 3.022]]}}, "run_times": ["melt and quenches on learned NEPs in LAMMPS, and an anneal on PET-MAD-S 1.6, 6 runs (100 to 101 atoms): 5,204 to 6,161 s each on 4 vCPUs (AMD EPYC).", "r²SCAN+rVV10 relaxation in VASP, 6 runs (100 to 101 atoms): 330 to 724 s each on 16 vCPUs (AMD EPYC).", "r²SCAN response to a field in VASP, with no result, 3 runs: 42 to 100 s each on 16 vCPUs (AMD EPYC).", "r²SCAN+rVV10 elastic constants in VASP, 6 runs (100 to 101 atoms): 507 to 1,059 s each on 16 vCPUs (AMD EPYC, Intel Xeon).", "HSE06 levels in VASP, 4 runs (100 to 101 atoms): 83 to 101 s each on 16 vCPUs (AMD EPYC).", "r²SCAN optical spectrum in VASP, 4 runs (100 to 101 atoms): 234 to 383 s each on 16 vCPUs (AMD EPYC).", "r²SCAN response to a field in VASP (100 atoms): 1,589 s on 16 vCPUs (AMD EPYC).", "a step, with no result: 9,152 s on 16 vCPUs (AMD EPYC).", "r²SCAN+rVV10 force constants in VASP (100 atoms): 983 s on 16 vCPUs (AMD EPYC)."]}